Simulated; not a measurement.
{"formula": "Sr4Mn3O8Cl2", "space_group": "I4/mmm", "property": "relaxed structure and formation energy", "method": {"name": "r²SCAN+U+rVV10 (U = 1.7 eV on Mn)", "program": "dft", "known_error": "On oxides and halides with a U in our tests, it missed measured formation enthalpies by 0.03 eV per atom and volumes by 2% on average. Its competing phases and elements may have used any of our builds. Put on one zero, their energies agreed within 0.13 meV per atom in nine of ten, but about one magnetic run in fifty ended in another state."}, "notes": ["A learned potential took the relaxation's first steps, and DFT finished it. No distortion of lower symmetry was looked for, except any that an order of spins or orbitals brings, so the crystal may be unstable against one.", "The hull is built from a list of measured and predicted phases of these elements, in the same method. Most of those were relaxed by a learned potential and then loosely by DFT, which in a few left the potential's cell as it was.", "The energies of the metals with a U, and of O₂, F₂ and Cl₂, each have a shift that is fitted to measured formation enthalpies.", "A label such as Sr1 counts that element's sites, in the structure's order.", "Our list of phases has no other structure of this formula, so none was compared.", "Its gap is called direct or indirect in the zone of the magnetic cell, which is twice as large as the crystal's primitive cell and folds its bands.", "In our tests on oxides, the gap in r²SCAN with a U missed measured ones by 0.5 eV on average, and was about as often too wide as too narrow.", "r²SCAN+U+rVV10 can choose the wrong magnetic order, or give one to a crystal that really has none."], "caution": "Some of these results are doubtful; see the notes after them.", "structure": {"cell": {"a": 3.825, "c": 32.351}, "sites": [["Sr", "4e", 0, 0, 0.3214], ["Sr", "4e", 0, 0, 0.442], ["Mn", "2a", 0, 0, 0], ["Mn", "4e", 0, 0, 0.1201], ["O", "4c", 0, 0.5, 0], ["O", "4e", 0, 0, 0.0591], ["O", "8g", 0, 0.5, 0.1281], ["Cl", "4e", 0, 0, 0.2162]], "relaxed_in": "r²SCAN+U+rVV10 (U = 1.7 eV on Mn)", "before_relaxation": {"source": "a calculated one from the Materials Project", "space_group": "I4/mmm", "cell": {"a": 3.868, "c": 32.201}, "sites": [["Sr", "4e", 0, 0, 0.3218], ["Sr", "4e", 0, 0, 0.4422], ["Mn", "2a", 0, 0, 0], ["Mn", "4e", 0, 0, 0.1191], ["O", "4c", 0, 0.5, 0], ["O", "4e", 0, 0, 0.0604], ["O", "8g", 0, 0.5, 0.1279], ["Cl", "4e", 0, 0, 0.2152]]}}, "values": {"formation_energy_eV_per_atom": -2.661, "energy_above_hull_meV_per_atom": 0, "band_gap_eV": 0.63, "gap_is_direct": false, "least_direct_gap_eV": 0.83, "density_g_per_cm3": 5.01, "volume_Å3_per_atom": 13.92, "magnetic_order": "antiferromagnetic", "kind_of_order_is_decided_in_this_method": true, "net_moment_μB_per_formula_unit": 0.0, "dimensions_of_bonding": 3, "is_polar": false, "nearest_neighbours_Å": {"Mn–O": 1.91, "Sr–O": 2.52, "Sr–Cl": 2.96}, "neighbours": {"Sr1": "4 O at 2.52 Å, 5 Cl (4 at 2.96 and 1 at 3.40 Å) and 4 Mn at 3.30 Å", "Sr2": "12 O (4 at 2.68, 4 at 2.71 and 4 at 2.97 Å) [SrO₁₂ cuboctahedron]", "Mn1": "6 O at 1.91 Å [MnO₆ octahedron]", "Mn2": "5 O (4 at 1.93 and 1 at 1.97 Å) and 1 Cl at 3.11 Å [MnO₅ square pyramid]", "O1 and O2": "2 Mn at 1.91 to 1.97 Å (180° apart) and 4 Sr at 2.68 to 2.71 Å", "O3": "2 Mn at 1.93 Å (165° apart) and 4 Sr (2 at 2.52 and 2 at 2.97 Å)", "Cl": "5 Sr (4 at 2.96 and 1 at 3.40 Å) and 1 Mn at 3.11 Å"}, "shortest_distances_of_other_pairs_Å": {"Sr–Mn": 3.29, "Sr–Sr": 3.75, "Mn–Mn": 3.83}, "lowest_mixture_of_other_formulas": [{"formula": "Sr3Mn2O5Cl2", "space_group": "I4/mmm", "share_of_atoms": 0.706, "formation_energy_eV_per_atom": -2.691, "structure_is_by_analogy": true}, {"formula": "SrMnO3", "space_group": "C222_1", "share_of_atoms": 0.294, "formation_energy_eV_per_atom": -2.571, "structure_is_from": "the Materials Project"}], "energy_above_that_mixture_meV_per_atom": -5}, "measured": ["Measured: volume 14.16 Å³/atom (diffraction)."], "notes_on_the_results": {"notes": ["Through its 4 O and 5 Cl, Sr1 shares faces with 5 Sr and 4 Mn, edges with 4 Sr, and corners with 8 Sr and 1 Mn. Through its 12 O, Sr2 shares faces with 6 Sr and 8 Mn, and corners with 12 Sr. Through its 6 O, Mn1 shares faces with 8 Sr, and corners with 6 Mn (Mn–O–Mn 180°). Through its 5 O and 1 Cl, Mn2 shares faces with 8 Sr, and corners with 1 Sr and 5 Mn (Mn–O–Mn 165 to 180°).", "The strongest bonds, judged by their lengths, form a three-dimensional network, which would be layers without the Sr–Cl bonds of 3.40 Å or more.", "The formation energy is relative to fcc Sr (ferromagnetic in r²SCAN+rVV10, unlike the real metal; the moments lower that metal by about 8 meV per Sr atom), Mn's fitted energy, O₂'s fitted energy and Cl₂'s fitted energy.", "The relaxed crystal is itself among the listed phases, one from the Materials Project, and the Materials Project or the COD lists a sample in its space group.", "Occupations of the d shells' natural orbitals, out of 1 for each spin, with U = 1.7 eV on Mn: Mn1, majority 0.99 × 3, 0.57, 0.44 and minority 0.29, 0.28, 0.15 × 3; Mn2, majority 0.99 × 3, 0.95, 0.41 and minority 0.25, 0.16, 0.12, 0.11 × 2.", "The electrons with a U may settle in several states, and this is the lowest that a search found in this cell."]}, "run_times": {"relaxation_and_ground_state": ["r²SCAN+U+rVV10 single point, 6 runs (17 atoms, 49 k-points, spin-polarised): 15 to 27 s each on 4 vCPUs (AMD EPYC), summing to 2.2 min.", "r²SCAN+U+rVV10 single point, 19 runs (spin-polarised): from 8 s (17 atoms, 200 k-points, light settings) to 2.7 min (68 atoms, 144 k-points, light settings) on 16 vCPUs (AMD EPYC), summing to 8.6 min.", "r²SCAN+U+rVV10 search for the lowest filling of the orbitals, 2 runs (spin-polarised, light settings): 33 s (34 atoms, 9 k-points) and 37 s (17 atoms, 25 k-points) on 4 vCPUs (AMD EPYC).", "r²SCAN+U+rVV10 relaxation, 4 runs (spin-polarised): from 32 s (17 atoms, 200 k-points, 8 steps) to 64 s (34 atoms, 42 k-points, 8 steps) on 16 vCPUs (AMD EPYC), summing to 2.9 min.", "r²SCAN+U+rVV10 single point with band energies, 2 runs (34 atoms, 96 k-points, spin-polarised): 48 s (bands at 14 k-points) and 66 s (bands at 61 k-points) on 16 vCPUs.", "Together these used 3.8 vCPU-hours."]}}